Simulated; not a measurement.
{"formula": "FeCoIrAl", "space_group": "F-43m", "property": "magnetocrystalline anisotropy and orbital moments", "method": {"name": "r²SCAN with spin–orbit coupling, by second variation with a local stand-in for r²SCAN's exchange–correlation kernel in the spins' response", "program": "dft", "known_error": "We haven't tested its orbital moments against measurements."}, "notes": ["Orbital moments are means over a site's atoms, within atomic spheres, in second variation, and positive where parallel to the atom's spin.", "The finest k-mesh has 729 points, with 41 empty bands and a smearing of 0.1 eV.", "The remaining notes are on the crystal's structure and ground state.", "r²SCAN puts the magnetic metals Cr, Fe and Co too low in energy beside many of their compounds, so one that has been made can seem unstable, most of all where that element is among its competing phases.", "r²SCAN can give a metal moments that are too large, or that the real one lacks, and can choose the wrong order."], "values": {"anisotropy_constant_MJ_per_m3": null, "spin_magnetisation_T": 1.15, "orbital_moments_μB": {"spins along a": {"Fe": 0.07, "Co": 0.02, "Ir": 0.032}}}, "structure": {"cell": {"a": 5.876}, "sites": [["Fe", "4a", 0, 0, 0], ["Co", "4c", 0.25, 0.25, 0.25], ["Ir", "4d", 0.75, 0.75, 0.75], ["Al", "4b", 0.5, 0.5, 0.5]], "relaxed_in": "r²SCAN", "starting_structure": "a calculated one from the Open Quantum Materials Database"}, "ground_state": {"method": "r²SCAN", "program": "dft", "energy_above_hull_meV_per_atom": 71, "magnetic_order": "ferromagnetic"}, "notes_on_the_results": {"notes": ["Spin–orbit coupling is added to the collinear state by second variation. In r²SCAN the spin moments within atomic spheres are Fe 3.22, Co 1.63, Ir 0.45, Al −0.05 μB.", "The crystal and its order are cubic, so to second order in the coupling no direction is favoured. The fourth-order constant that is left isn't calculated. In a metal it is usually some hundredths of a MJ/m³, but can be much more where an atom has a large orbital moment."]}, "run_times": {"this_property": ["r²SCAN single point with force-theorem magnetic anisotropy (4 atoms, 9×9×9 k-mesh, spin-polarised): 33 s on 4 vCPUs (Intel Xeon)."]}}